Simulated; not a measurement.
{"formula": "Sr2Si2Se5", "space_group": "P2_1/c", "property": "point defect", "of": {"defect": "As on Se's site", "site": ["Se", "4e", 0.0937, 0.0845, 0.9386]}, "method": {"name": "HSE06 supercell at one k-point, with the atoms held where r²SCAN+rVV10 left them after a search in PBEsol, and corrected for its size", "program": "VASP 6.6.1, with our DFT code for the band gap and the permittivities, and pydefect 0.10.1 for the correction"}, "notes": ["Charges from +1 to −1 were calculated, in a supercell of 72 atoms whose images lie 12.0 Å apart. There, at one mean-value k-point, away from Γ, VASP relaxed twelve defect structures with PBEsol, and then, with r²SCAN+rVV10, the best at each charge that the defect held. A relaxation stops, often at its first step in the second functional, once it is predicted to gain under 4 meV more in the first or 8 meV in the second, and that gain is counted. One that runs out of steps may have up to 50 meV left. The size correction (after Kumagai and Oba) uses a static permittivity of 10.3 to 12.6 by axis. Of three sites it is on the one that is lowest at a charge of −1, by 0.54 and 0.83 eV in PBEsol. Its other charges were started only there, and on another site its levels may differ. Of the five sites that Se has, only three were calculated.", "Only the nearest neighbours are listed, so longer bonds may be left out.", "The remaining notes are on the crystal's structure and ground state.", "The gap in r²SCAN+rVV10 is typically 20 to 30% too narrow, by our tests."], "caution": "Some of these results are doubtful; see the notes after them.", "structure": {"cell": {"a": 8.367, "b": 12.18, "c": 12.033, "beta": 130.97}, "sites": [["Sr", "4e", 0.0165, 0.1614, 0.4681], ["Sr", "4e", 0.4546, 0.6987, 0.521], ["Si", "4e", 0.161, 0.0507, 0.1583], ["Si", "4e", 0.49, 0.0174, 0.6911], ["Se", "4e", 0.0735, 0.2001, 0.2193], ["Se", "4e", 0.0937, 0.0845, 0.9386], ["Se", "4e", 0.2602, 0.5557, 0.9646], ["Se", "4e", 0.3311, 0.5086, 0.2872], ["Se", "4e", 0.4732, 0.7055, 0.7935]], "relaxed_in": "r²SCAN+rVV10", "starting_structure": "a guess, made by putting other elements into another crystal's structure, and relaxing or resizing it with learned potentials"}, "values": {"host_band_gap_eV": 2.85, "stable_charges": [1, -1], "transition_levels": [{"charges": "+1/-1", "above_valence_band_eV": 1.04, "below_conduction_band_eV": 1.81}]}, "ground_state": {"method": "r²SCAN+rVV10", "program": "our DFT code", "energy_above_hull_meV_per_atom": 0, "magnetic_order": "none"}, "notes_on_the_results": {"notes": ["VASP then ran HSE06 on three of the defect's structures and on the perfect cell, with the atoms held. Those are the states that were stable in r²SCAN or might become so, and the hybrid hasn't tested any other charge. The valence-band top is the perfect cell's highest level, moved by r²SCAN's step from its k-point to the true top, and the gap of 2.8 eV is HSE06's by our DFT code.", "As the Fermi level rises through the gap, the defect's charge goes from +1 to −1. (+1/−1) lies 1.04 eV above the valence-band top and 1.81 eV below the conduction-band bottom. It takes more than one electron at once (negative U), and there the charge 0 lies 0.11 eV higher.", "Counting from the valence-band top, the study from r²SCAN+rVV10's energies, in the same gap, has (+1/0) at 0.92 eV; (0/−1) at 0.94 eV.", "At a charge of −1, it has 2 Si at 2.31 Å, where Se had 2 Si at 2.31 to 2.35 Å. At a charge of +1, it has 2 Si at 2.40 to 2.43 Å and 1 Se at 2.45 Å, where Se had 2 Si at 2.31 to 2.35 Å, and one Se atom has moved 1.4 Å towards the defect's site.", "HSE06 often makes so wide a gap too narrow, by a few tenths of an eV or, in the widest, by over 2 eV, so levels may lie further from one edge or both than is given, and one just inside the true gap may be missed."], "on_the_method": {"known_error": "Only two deep acceptors' levels were checked, which were 0.06 and 0.13 eV deeper than measured."}}, "run_times": {"this_property": ["Our DFT code, r²SCAN single point (36 atoms, 12 k-points): 27 s on 4 vCPUs (AMD EPYC).", "Our DFT code, r²SCAN single point (36 atoms, 54 k-points): 24 s on 16 vCPUs (AMD EPYC).", "Our DFT code, r²SCAN single point with band energies, 4 runs (36 atoms): from 17 s (12 k-points, bands at 15 k-points) to 50 s (12 k-points, bands at 55 k-points) on 16 vCPUs, summing to 2.3 min.", "Our DFT code, HSE06 single point with band energies (36 atoms, 8 k-points, bands at 6 k-points): 12 min on 32 vCPUs (Intel Xeon).", "Our DFT code, r²SCAN DFPT Γ-point phonons, permittivity and Born charges with their ground state (36 atoms, 24 k-points, further k-points of its own for the field's response): 7.5 min on 16 vCPUs (Intel Xeon).", "pydefect, finite-size charge corrections, 13 runs: 2 to 4 s each on 4 vCPUs, summing to 32 s.", "Its runs, timed or not, include those on the perfect crystal, and the semilocal search for the defect's structures."]}}